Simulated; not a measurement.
{"material": "amorphous SiO₂/largely crystalline HfO₂ with an oxide layer of 75% V and 25% Dy", "family": "dipole layers between amorphous silica and largely crystalline hafnia", "design": {"dopant": "V", "codopant": "Dy", "share": 25}, "added_cations_1e14_per_cm2": {"Dy": 1.81, "V": 5.44}, "method": "Learned potentials made this structure. NEP89 quenched the two films, and PET-MAD relaxed them, and then, with every mass set to 25 u, melted the middle of the stack at 5000 K, held it at 3200 K for 4.5 ps, cooled it to 1400 K in 9 ps and then to 100 K, and relaxed it. r²SCAN in our DFT code at 500 eV (PAW, Γ point, dipole correction) then relaxed it for up to 12 steps, towards 0.12 eV/Å. Atoms tagged 0 stayed where the potentials put them, and those tagged 2 moved as one body. The undoped stacks' and crystalline oxides' values were calculated beforehand in our DFT code, with the same PAW files. A threshold shift is the vacuum step of a blank, which is the same stack with a layer of HfO₂, less this stack's. The learned potential is poor for open 4f shells, so it melted Y in place of Dy, and only the DFT relaxation tells the two apart. There Dy is trivalent, with its 4f electrons held in the core, so their levels are left out of the gap.", "check_against_measurements": "This method missed its check: for six elements, differences between mean shifts were 0.32 V off, where 0.25 was allowed and predicting no change gives 0.44. That supports a large change's direction, and not its size. The other quantities are unchecked. Measured with Dy alone, in other stacks: about −0.25 V from a 1 nm cap, of which an unknown share reached the interface (Van Elshocht et al., Journal of Vacuum Science and Technology B 27, 209, 2009). No measured shift was compared for V.", "limits": "There is no silicon channel, gate metal or fixed charge, and the layer was put at the interface by hand. The potentials have no explicit long-range electrostatics. PET-MAD's energies favour large dipoles more than r²SCAN's do, so it probably exaggerates differences between layers. The slab's free faces can set its gap. The melt's height is fixed by an assumed volume for each oxide, which the added thickness mostly repeats.", "note": "This is one small glass. Its step scatters from glass to glass by 0.6 to 1.2 V, depending on the layer, so only the mean of many is a prediction. A state's shares are as our DFT code divides it among the atoms, and another division would give other shares.", "caution": "Some of these results are doubtful; see the notes after them.", "zero_of_the_shifts": "The blank only adds HfO₂ to HfO₂, which should shift nothing, yet its vacuum step lies 0.26 ± 0.05 V from that of the stack with no layer, for an unknown cause. So the zero of these shifts is unsure by about that much, and those from the blank were mostly more negative than the measured ones. This layer's mean shift is negative from the blank and positive from the stack with no layer, so the calculation doesn't show which way it moves a threshold.", "threshold_shift_of_all_cells_V": {"mean": -0.246, "standard_error": 0.07, "cells": 124, "mean_from_the_stack_with_no_layer": 0.017}, "r2SCAN": {"vacuum_step_hafnia_less_silica_eV": -1.609, "slab_gap_eV": 1.904, "highest_filled_state_shares": {"O": 0.94, "Si": 0.02, "Hf": 0.01, "V": 0.01, "Dy": 0.02}, "lowest_empty_state_shares": {"O": 0.24, "Si": 0.0, "Hf": 0.03, "V": 0.73, "Dy": 0.0}, "threshold_shift_V": 1.062, "largest_force_left_eV_per_angstrom": 0.102, "dopants": {"Dy": {"effective_coordination_number": 5.47, "oxygen_bond_angstrom": 2.256, "share_of_its_oxygens_on_Si": 0.17, "share_of_its_oxygens_on_Hf": 0.58}, "V": {"effective_coordination_number": 4.27, "oxygen_bond_angstrom": 1.755, "share_of_its_oxygens_on_Si": 0.12, "share_of_its_oxygens_on_Hf": 0.69}}, "Si_O_Si_bridges": 45, "oxygens_on_one_Si": 6, "O_O_bonds": 0}, "structure_from_the_learned_potentials": {"cell_angstrom": [10.5, 10.5, 30.0], "elements": "O O Si Si O O O O O Si O O O Si Si Si O O Si O Si O O Si O Si O Si O O O O O O O Si Si O Si O Si Si Si O O O Si Si O Si O O O O Si O O Si O O O O O O Si O O O O O Si O Hf O O O O Hf Hf Hf O O O O O Hf O Hf O Hf O O O O Hf Hf O O Hf O O O Hf Hf Hf O O O O Hf O O Hf O O Hf Hf O O O O O O O O Hf O Hf O O O O Hf O O O Hf Hf O Hf O O Hf O O V O V O Dy O V O V O O O O O O O V O O Dy O V O O O", "tags": "01011100010100111110101100111011011000000010000101000001101110110101001122121222111121212111222212121112122211222112112212211112111212212221121211111111111111111111111111", "positions_angstrom": [[4.548, 9.423, 6.371], [9.825, 3.402, 9.48], [1.286, 8.733, 8.98], [0.317, 2.158, 9.944], [9.538, 0.082, 16.164], [3.574, 0.757, 10.662], [8.358, 1.677, 8.541], [8.595, 7.397, 7.834], [8.01, 4.345, 7.646], [3.816, 6.248, 10.257], [7.079, 8.586, 5.881], [10.082, 0.937, 10.755], [4.397, 6.359, 8.758], [4.321, 5.8, 7.261], [4.107, 8.309, 12.398], [4.104, 0.105, 12.044], [9.14, 8.885, 10.092], [6.077, 4.819, 18.965], [9.402, 5.632, 11.733], [0.946, 1.65, 8.523], [9.375, 7.45, 9.297], [2.76, 8.645, 8.292], [5.953, 1.284, 9.77], [4.613, 4.232, 11.942], [8.089, 6.135, 5.655], [7.242, 4.876, 6.302], [5.234, 9.419, 11.847], [4.426, 1.859, 9.838], [4.559, 7.4, 13.624], [6.336, 0.711, 5.399], [3.465, 7.607, 11.06], [2.5, 5.288, 10.196], [6.229, 2.314, 7.439], [8.337, 4.461, 12.166], [3.049, 4.255, 12.48], [0.662, 1.818, 6.912], [0.393, 9.435, 6.305], [3.767, 2.085, 8.373], [6.037, 2.273, 5.841], [2.039, 2.406, 6.336], [8.977, 3.139, 8.11], [6.831, 1.205, 8.439], [10.176, 9.814, 10.992], [0.237, 0.528, 6.006], [6.647, 10.227, 7.818], [4.456, 2.57, 5.7], [3.451, 2.866, 6.956], [9.432, 8.247, 13.603], [1.895, 8.942, 5.864], [1.82, 4.377, 11.368], [9.952, 2.892, 6.827], [6.951, 3.549, 5.329], [3.434, 4.455, 7.238], [9.718, 8.455, 5.712], [8.378, 7.651, 6.247], [4.598, 3.184, 10.711], [1.457, 2.872, 10.851], [3.227, 8.516, 6.718], [9.937, 9.408, 12.548], [0.425, 5.059, 11.824], [3.068, 9.579, 12.798], [3.613, 6.975, 6.391], [5.788, 4.058, 13.048], [4.978, 5.615, 11.194], [6.135, 9.835, 6.321], [8.957, 6.206, 10.264], [0.512, 7.299, 9.157], [9.321, 6.848, 12.786], [0.296, 9.447, 7.918], [5.799, 5.492, 6.695], [7.4, 3.852, 13.337], [1.178, 9.472, 10.41], [1.424, 0.138, 23.141], [5.259, 8.892, 22.662], [1.461, 1.968, 19.209], [0.055, 0.142, 24.614], [1.144, 7.113, 20.946], [9.261, 1.888, 24.241], [1.423, 7.138, 23.14], [9.261, 8.886, 24.244], [0.04, 8.024, 14.857], [5.986, 10.434, 14.814], [3.528, 8.79, 18.926], [6.7, 1.998, 19.107], [5.304, 7.141, 24.62], [2.441, 3.742, 19.493], [8.116, 0.138, 24.669], [2.315, 10.473, 18.951], [2.536, 1.888, 22.857], [10.182, 5.38, 20.57], [4.046, 2.691, 18.689], [3.551, 5.429, 18.984], [0.056, 7.141, 24.614], [8.115, 3.638, 24.668], [4.008, 8.886, 24.245], [6.672, 7.138, 23.146], [3.857, 0.368, 20.345], [0.008, 5.394, 22.657], [2.342, 7.098, 19.201], [7.784, 1.888, 22.858], [4.421, 0.278, 17.281], [9.076, 0.143, 20.844], [4.955, 5.424, 20.578], [1.423, 3.638, 23.14], [4.797, 9.032, 20.562], [8.115, 7.137, 24.671], [5.304, 0.14, 24.618], [7.784, 5.389, 22.857], [8.826, 8.848, 18.966], [5.114, 2.049, 20.467], [7.786, 8.887, 22.858], [5.304, 3.64, 24.62], [4.008, 5.387, 24.246], [1.468, 0.442, 17.152], [1.035, 3.658, 21.065], [4.009, 1.887, 24.247], [7.626, 0.156, 19.366], [6.49, 6.898, 20.886], [0.009, 8.892, 22.657], [5.258, 5.393, 22.663], [8.39, 5.483, 19.503], [0.055, 3.639, 24.612], [2.863, 3.639, 24.668], [6.45, 3.681, 21.032], [4.598, 5.216, 16.006], [10.399, 1.782, 20.513], [3.857, 7.183, 20.77], [6.673, 0.137, 23.146], [6.32, 0.289, 21.019], [3.807, 3.697, 20.99], [0.503, 4.971, 15.159], [2.864, 0.138, 24.669], [3.902, 6.88, 15.465], [0.008, 1.893, 22.655], [2.537, 8.888, 22.854], [9.697, 6.385, 16.727], [9.26, 5.388, 24.242], [6.672, 3.638, 23.146], [5.257, 1.893, 22.662], [9.296, 4.512, 16.179], [0.997, 5.307, 19.072], [2.863, 7.138, 24.667], [10.271, 8.915, 20.534], [2.536, 5.388, 22.856], [2.169, 6.661, 14.37], [5.563, 9.907, 16.517], [9.086, 3.378, 20.317], [7.603, 3.917, 19.317], [7.921, 4.416, 14.761], [8.772, 8.436, 16.527], [1.181, 0.054, 20.896], [0.959, 6.583, 15.53], [10.285, 2.762, 16.515], [10.39, 1.134, 17.084], [7.881, 3.721, 17.614], [5.035, 8.291, 16.399], [7.09, 10.074, 17.311], [9.138, 7.23, 20.773], [4.625, 1.364, 12.955], [8.136, 8.534, 14.483], [2.152, 6.923, 16.863], [5.928, 1.492, 14.127], [9.488, 1.114, 18.635], [5.479, 2.422, 15.388], [5.351, 3.676, 17.209], [7.344, 7.058, 17.942], [7.659, 7.433, 19.496], [1.035, 8.832, 18.954], [7.412, 2.184, 13.447], [6.44, 8.905, 19.48]]}, "structure_after_r2SCAN": {"cell_angstrom": [10.5, 10.5, 30.0], "elements": "O O Si Si O O O O O Si O O O Si Si Si O O Si O Si O O Si O Si O Si O O O O O O O Si Si O Si O Si Si Si O O O Si Si O Si O O O O Si O O Si O O O O O O Si O O O O O Si O Hf O O O O Hf Hf Hf O O O O O Hf O Hf O Hf O O O O Hf Hf O O Hf O O O Hf Hf Hf O O O O Hf O O Hf O O Hf Hf O O O O O O O O Hf O Hf O O O O Hf O O O Hf Hf O Hf O O Hf O O V O V O Dy O V O V O O O O O O O V O O Dy O V O O O", "tags": "01011100010100111110101100111011011000000010000101000001101110110101001122121222111121212111222212121112122211222112112212211112111212212221121211111111111111111111111111", "positions_angstrom": [[4.548, 9.423, 6.371], [9.825, 3.42, 9.472], [1.286, 8.733, 8.98], [0.313, 2.178, 9.929], [9.29, 0.245, 15.946], [3.522, 0.802, 10.617], [8.358, 1.677, 8.541], [8.595, 7.397, 7.834], [8.01, 4.345, 7.646], [3.771, 6.269, 10.233], [7.079, 8.586, 5.881], [10.058, 0.969, 10.725], [4.397, 6.359, 8.758], [4.321, 5.8, 7.261], [4.033, 8.36, 12.309], [4.034, 0.153, 11.996], [9.123, 8.907, 10.04], [5.869, 5.013, 18.742], [9.381, 5.655, 11.689], [0.946, 1.65, 8.523], [9.375, 7.465, 9.277], [2.76, 8.645, 8.292], [5.95, 1.296, 9.774], [4.565, 4.256, 11.904], [8.089, 6.135, 5.655], [7.242, 4.876, 6.302], [5.159, 9.469, 11.776], [4.426, 1.881, 9.824], [4.483, 7.432, 13.519], [6.336, 0.711, 5.399], [3.389, 7.648, 10.985], [2.466, 5.298, 10.178], [6.229, 2.314, 7.439], [8.3, 4.484, 12.074], [3.013, 4.264, 12.462], [0.662, 1.818, 6.912], [0.393, 9.435, 6.305], [3.767, 2.085, 8.373], [6.037, 2.273, 5.841], [2.039, 2.406, 6.336], [8.977, 3.139, 8.11], [6.831, 1.205, 8.439], [10.143, 9.851, 10.935], [0.237, 0.528, 6.006], [6.647, 10.227, 7.818], [4.456, 2.57, 5.7], [3.451, 2.866, 6.956], [9.313, 8.31, 13.494], [1.895, 8.942, 5.864], [1.788, 4.389, 11.351], [9.952, 2.892, 6.827], [6.951, 3.549, 5.329], [3.434, 4.455, 7.238], [9.718, 8.455, 5.712], [8.378, 7.651, 6.247], [4.583, 3.228, 10.664], [1.448, 2.88, 10.845], [3.227, 8.516, 6.718], [9.856, 9.466, 12.478], [0.392, 5.063, 11.801], [3.003, 9.624, 12.746], [3.613, 6.975, 6.391], [5.748, 4.048, 12.991], [4.916, 5.662, 11.203], [6.135, 9.835, 6.321], [8.937, 6.226, 10.23], [0.512, 7.299, 9.157], [9.313, 6.87, 12.745], [0.296, 9.447, 7.918], [5.799, 5.492, 6.695], [7.363, 3.89, 13.242], [1.154, 9.49, 10.398], [1.211, 0.337, 22.915], [5.046, 9.091, 22.436], [1.259, 2.156, 18.973], [-0.158, 0.341, 24.388], [0.931, 7.299, 20.724], [9.048, 2.087, 24.015], [1.21, 7.337, 22.914], [9.048, 9.085, 24.018], [-0.114, 8.196, 14.785], [5.867, 10.468, 14.652], [3.338, 8.974, 18.723], [6.499, 2.203, 18.887], [5.091, 7.34, 24.394], [2.24, 3.927, 19.271], [7.902, 0.337, 24.444], [2.135, 10.66, 18.704], [2.323, 2.087, 22.631], [9.988, 5.579, 20.351], [3.846, 2.854, 18.482], [3.341, 5.615, 18.793], [-0.157, 7.34, 24.388], [7.902, 3.838, 24.442], [3.795, 9.086, 24.019], [6.459, 7.337, 22.92], [3.655, 0.562, 20.126], [-0.205, 5.593, 22.431], [2.153, 7.294, 19.003], [7.571, 2.087, 22.632], [4.17, 0.423, 17.077], [8.875, 0.349, 20.639], [4.744, 5.612, 20.356], [1.21, 3.837, 22.914], [4.592, 9.224, 20.351], [7.902, 7.336, 24.445], [5.091, 0.339, 24.393], [7.571, 5.588, 22.631], [8.628, 9.053, 18.763], [4.902, 2.23, 20.246], [7.573, 9.086, 22.632], [5.091, 3.839, 24.394], [3.795, 5.586, 24.02], [1.248, 0.595, 16.93], [0.833, 3.856, 20.833], [3.796, 2.086, 24.021], [7.428, 0.345, 19.162], [6.285, 7.074, 20.671], [-0.204, 9.091, 22.432], [5.045, 5.592, 22.437], [8.178, 5.68, 19.334], [-0.158, 3.838, 24.386], [2.65, 3.838, 24.442], [6.255, 3.878, 20.804], [4.41, 5.299, 15.837], [10.209, 1.974, 20.286], [3.656, 7.377, 20.565], [6.46, 0.336, 22.921], [6.108, 0.49, 20.795], [3.603, 3.877, 20.769], [0.414, 5.121, 15.11], [2.65, 0.337, 24.443], [3.753, 6.979, 15.324], [-0.205, 2.092, 22.429], [2.324, 9.087, 22.628], [9.541, 6.574, 16.588], [9.047, 5.587, 24.016], [6.459, 3.838, 22.92], [5.044, 2.092, 22.436], [9.157, 4.693, 16.076], [0.775, 5.487, 18.839], [2.65, 7.337, 24.441], [10.075, 9.125, 20.308], [2.323, 5.587, 22.63], [2.006, 6.859, 14.232], [5.344, 10.042, 16.357], [8.886, 3.567, 20.112], [7.399, 4.107, 19.148], [7.832, 4.537, 14.64], [8.566, 8.596, 16.354], [0.982, 0.254, 20.667], [0.814, 6.756, 15.423], [10.1, 2.91, 16.305], [10.169, 1.285, 16.859], [7.706, 3.914, 17.439], [4.844, 8.419, 16.266], [6.862, 10.243, 17.145], [8.929, 7.443, 20.564], [4.565, 1.432, 12.875], [7.969, 8.576, 14.302], [2.013, 7.093, 16.73], [5.902, 1.548, 14.006], [9.29, 1.292, 18.418], [5.489, 2.461, 15.286], [5.205, 3.773, 17.034], [7.165, 7.263, 17.742], [7.466, 7.615, 19.312], [0.844, 9.02, 18.733], [7.41, 2.224, 13.359], [6.259, 9.082, 19.315]]}, "notes_on_the_results": {"known_limit": "Where our DFT code holds a lanthanide's 4f shell in the core, it uses pslibrary's PAW files with an added f projector. That projector was set by agreement with VASP, so a repeat in VASP isn't wholly independent. "}, "run_times": ["melt and quench of 2 cells with the learned potential PET-MAD, 64 runs (170 atoms): 2,067 to 5,485 s each on 4 vCPUs (AMD EPYC, Intel Xeon).", "r²SCAN relaxation in our DFT code, 127 runs (170 atoms): 118 to 1,572 s each on 16 vCPUs (AMD EPYC, Intel Xeon).", "HSE06 single point in our DFT code, 4 runs (170 atoms): 917 to 1,765 s each on 16 vCPUs (AMD EPYC, Intel Xeon)."]}